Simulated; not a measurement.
{"formula": "Rb4Mg2PbSn", "space_group": "Amm2", "property": "spin–orbit splittings at the band edges", "method": {"name": "r²SCAN with spin–orbit coupling", "program": "dft", "known_error": "In our tests on 11 semiconductors with no atom heavier than tellurium, r²SCAN's split-off energies were typically 5% under the measured ones (in Carrier and Wei, arXiv:cond-mat/0403409), while its gaps are usually too narrow, and its spin splittings have had only one test against measurement (Sakano et al., arXiv:1205.3005)."}, "notes": ["The bands, and so the gap, were made self-consistent with spin–orbit coupling, with no atom moved.", "Coordinates of k are in the reciprocal axes of the conventional cell.", "The remaining notes are on the crystal's structure and ground state.", "Without spin–orbit coupling, the gap in r²SCAN of a compound of Pb, Bi or Po can be far wider than the real one, as it is in PbTe and Bi₂Te₃."], "values": {"r²SCAN_gap_without_the_coupling_eV": 0.25, "r²SCAN_gap_with_the_coupling_eV": 0.24, "valence_top_at": "near k = (0.02, 1, 0)", "conduction_bottom_at": "near k = (0.01, 0, 0)", "valence_spin_splitting_meV": 7, "valence_spin_splitting_coefficient_α_eV_Å": 0.2, "conduction_spin_splitting_meV": 10, "conduction_spin_splitting_coefficient_α_eV_Å": 0.52}, "structure": {"cell": {"a": 6.723, "b": 11.582, "c": 8.994}, "sites": [["Rb", "4d", 0, 0.1688, 0], ["Rb", "4e", 0.5, 0.1706, 0.2731], ["Mg", "4c", 0.2511, 0, 0.6397], ["Pb", "2a", 0, 0, 0.387], ["Sn", "2b", 0.5, 0, 0.8881]], "relaxed_in": "r²SCAN", "starting_structure": "a calculated one from the Open Quantum Materials Database"}, "ground_state": {"method": "r²SCAN", "program": "dft", "energy_above_hull_meV_per_atom": 0, "magnetic_order": "none"}, "notes_on_the_results": {"notes": ["Without the coupling, the valence edge at the zone-boundary point k = (0, 1, 0) has three levels within 571 meV. With it, the second pair of levels there lies 257 meV lower than the first, and the third 748 meV lower. The closest fit to one threefold level has a split-off energy of 460 meV. That doesn't count as a value, since levels so far apart may be unrelated, and fit by chance.", "Without the coupling, the conduction edge isn't a threefold level that lies clear of the other bands, so it gets no split-off energy.", "Spins at the valence edge: the band's two branches lie 7.3 meV apart. The edge lies 0.019 Å⁻¹ from the zone-boundary point k = (0, 1, 0), where time reversal makes them meet, and 2.2 meV higher than the band there. Near that point they part by 2αk, with a linear coefficient α of 0.20 eV Å along [1 0 0], 0.10 along [0 1 0], and next to nothing at right angles to both. The spins turn the opposite way to k as k goes round the point, in Dresselhaus's pattern. Their component along any one axis makes up at most 80% of their squared length, with each direction of k weighted by its splitting squared. Rashba's pattern makes up 10% of the spins' squared length, with the same weights.", "Spins at the conduction edge: the band's two branches lie 10 meV apart. The edge lies 0.010 Å⁻¹ from Γ, where time reversal makes them meet, and 1.2 meV lower than the band there. Near Γ they part by 2αk, with a linear coefficient α of 0.52 eV Å along [1 0 0], 0.27 along [0 1 0], and next to nothing at right angles to both. The spins circle round the point at right angles to k, in Rashba's pattern. Their component along any one axis makes up at most 76% of their squared length, with each direction of k weighted by its splitting squared. Rashba's pattern makes up 92% of the spins' squared length, with the same weights."]}, "run_times": {"this_property": ["r²SCAN+SOC single point with band energies (8 atoms, 48 k-points, with a search for the band edges over many further k-points): 18 s on 16 vCPUs (AMD EPYC)."]}}